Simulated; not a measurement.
{"series": "Binding of Cl⁻, to give Cr(III) with n × chloride, at a net charge of +3 − n", "what_changes": "the number of ligands, n", "about": "These values are gathered from the members' own records, and the series may have further members that aren't given here. A pair of members is compared in the methods that have both. The methods disagree on it if two put it in opposite orders, each by more than any stated margin, and it's otherwise too close to tell if one is within that margin. Signs are counted likewise. A percentage is null where the mean size is within the margin. Agreement between methods doesn't show that they're right.", "quantities": [{"quantity": "log₁₀ K of binding, with 12 outer waters", "methods_and_checks": ["Single points in def2-TZVPD and SMD water, with any CCSD(T) in a local approximation (DLPNO) and near its basis limit, on B3LYP-D4's structures and vibrations of the lowest forms that a learned potential proposed, at 25 °C. Any CCSD(T) has ωB97M-V's outer waters. All methods share their arrangements, which scatter by about 6 kJ/mol a solute, so small differences between members may be chance. Against 553 binding constants that were measured, or follow from measured constants, ωB97M-V's values with 12 outer waters were 2.5 powers of ten off on average (50% of their mean size), with a mean error of +1.8. The other methods' average misses were: PBE0-D3(BJ) 3.3, r²SCAN-D4 2.9, CCSD(T) 2.5 (on 131). Between like-charged cases that differ only in the ion or the ligand, the 2741 changes were off by 67% of their measured mean size, and 92% of the 1754 of a power of ten or more had the right sign. Within one oxidation state, the 2708 changes were off by 67% of their measured mean size, and 92% of the 1736 of a power of ten or more had the right sign. The check of ωB97M-V, whose marks were 2 powers of ten, 50% and 85%, was missed."], "members": [{"member": "n = 1", "note": "[Cr(H₂O)₆]³⁺ + Cl⁻ ⇌ [CrCl(H₂O)₅]²⁺ + H₂O.", "ωB97M-V": -0.4, "PBE0-D3(BJ)": -0.6, "r²SCAN-D4": -0.8}, {"member": "n = 2", "note": "[CrCl(H₂O)₅]²⁺ + Cl⁻ ⇌ [CrCl₂(H₂O)₄]⁺ + H₂O.", "ωB97M-V": -0.7, "PBE0-D3(BJ)": -0.9, "r²SCAN-D4": -1.3}, {"member": "n = 3", "note": "[CrCl₂(H₂O)₄]⁺ + Cl⁻ ⇌ [CrCl₃(H₂O)₃] + H₂O.", "ωB97M-V": -4.0, "PBE0-D3(BJ)": -3.0, "r²SCAN-D4": -3.3}, {"member": "n = 4", "note": "[CrCl₃(H₂O)₃] + Cl⁻ ⇌ [CrCl₄(H₂O)₂]⁻ + H₂O.", "ωB97M-V": -2.5, "PBE0-D3(BJ)": -2.8, "r²SCAN-D4": -3.6}, {"member": "n = 5", "note": "[CrCl₄(H₂O)₂]⁻ + Cl⁻ ⇌ [CrCl₅(H₂O)]²⁻ + H₂O.", "ωB97M-V": -7.9, "PBE0-D3(BJ)": -7.9, "r²SCAN-D4": -8.2}, {"member": "n = 6", "note": "[CrCl₅(H₂O)]²⁻ + Cl⁻ ⇌ [CrCl₆]³⁻ + H₂O.", "ωB97M-V": -7.0, "PBE0-D3(BJ)": -6.5, "r²SCAN-D4": -8.0}], "agreement": {"margin": 0.5, "all methods": {"on_each_member's_sign": {"agree": 5, "disagree": 0, "too_close_to_tell": 1}, "on_each_pair's_order": {"agree": 12, "disagree": 0, "too_close_to_tell": 3}}, "PBE0-D3(BJ) against ωB97M-V": {"on_each_member's_sign": {"agree": 5, "disagree": 0, "too_close_to_tell": 1}, "on_each_pair's_order": {"agree": 13, "disagree": 0, "too_close_to_tell": 2}, "mean_difference": 0.133, "mean_absolute_difference_as_percent_of_the_mean_size": 9.8, "mean_absolute_difference_in_changes_between_members_as_percent_of_their_mean_size": 15.2}, "r²SCAN-D4 against ωB97M-V": {"on_each_member's_sign": {"agree": 5, "disagree": 0, "too_close_to_tell": 1}, "on_each_pair's_order": {"agree": 12, "disagree": 0, "too_close_to_tell": 3}, "mean_difference": -0.45, "mean_absolute_difference_as_percent_of_the_mean_size": 18.2, "mean_absolute_difference_in_changes_between_members_as_percent_of_their_mean_size": 19.5}}}, {"quantity": "log₁₀ K of binding, with no outer waters", "methods_and_checks": ["Single points in def2-TZVPD and SMD water, with any CCSD(T) in a local approximation (DLPNO) and near its basis limit, on B3LYP-D4's structures and vibrations of the lowest forms that a learned potential proposed, at 25 °C. Each species' form was chosen by ωB97M-V, allowing for outer waters, and so needn't be its lowest without them, or in another method. Against 553 binding constants that were measured, or follow from measured constants, ωB97M-V's values with no outer waters were 9.3 powers of ten off on average (185% of their mean size), with a mean error of +9.3. The other methods' average misses were: PBE0-D3(BJ) 10.0, r²SCAN-D4 10.1, LC-ωPBE-D3(BJ) 10.4, CCSD(T) 9.1 (on 188). Between like-charged cases that differ only in the ion or the ligand, the 2741 changes were off by 121% of their measured mean size, and 93% of the 1754 of a power of ten or more had the right sign. Within one oxidation state, the 2708 changes were off by 120% of their measured mean size, and 93% of the 1736 of a power of ten or more had the right sign. The check of ωB97M-V, whose marks were 2 powers of ten, 50% and 85%, was missed."], "members": [{"member": "n = 1", "note": "[Cr(H₂O)₆]³⁺ + Cl⁻ ⇌ [CrCl(H₂O)₅]²⁺ + H₂O.", "ωB97M-V": 11.4, "PBE0-D3(BJ)": 12.4, "r²SCAN-D4": 12.6, "LC-ωPBE-D3(BJ)": 12.2}, {"member": "n = 2", "note": "[CrCl(H₂O)₅]²⁺ + Cl⁻ ⇌ [CrCl₂(H₂O)₄]⁺ + H₂O.", "ωB97M-V": 10.1, "PBE0-D3(BJ)": 11.0, "r²SCAN-D4": 11.2, "LC-ωPBE-D3(BJ)": 10.8}, {"member": "n = 3", "note": "[CrCl₂(H₂O)₄]⁺ + Cl⁻ ⇌ [CrCl₃(H₂O)₃] + H₂O.", "ωB97M-V": 8.1, "PBE0-D3(BJ)": 8.8, "r²SCAN-D4": 8.8, "LC-ωPBE-D3(BJ)": 8.6}, {"member": "n = 4", "note": "[CrCl₃(H₂O)₃] + Cl⁻ ⇌ [CrCl₄(H₂O)₂]⁻ + H₂O.", "ωB97M-V": 3.3, "PBE0-D3(BJ)": 3.8, "r²SCAN-D4": 3.8, "LC-ωPBE-D3(BJ)": 3.6}, {"member": "n = 5", "note": "[CrCl₄(H₂O)₂]⁻ + Cl⁻ ⇌ [CrCl₅(H₂O)]²⁻ + H₂O.", "ωB97M-V": 0.3, "PBE0-D3(BJ)": 0.7, "r²SCAN-D4": 0.5, "LC-ωPBE-D3(BJ)": 0.5}, {"member": "n = 6", "note": "[CrCl₅(H₂O)]²⁻ + Cl⁻ ⇌ [CrCl₆]³⁻ + H₂O.", "ωB97M-V": -4.3, "PBE0-D3(BJ)": -4.4, "r²SCAN-D4": -4.6, "LC-ωPBE-D3(BJ)": -4.4}], "agreement": {"margin": 0.5, "all methods": {"on_each_member's_sign": {"agree": 5, "disagree": 0, "too_close_to_tell": 1}, "on_each_pair's_order": {"agree": 15, "disagree": 0}}, "PBE0-D3(BJ) against ωB97M-V": {"on_each_member's_sign": {"agree": 5, "disagree": 0, "too_close_to_tell": 1}, "on_each_pair's_order": {"agree": 15, "disagree": 0}, "mean_difference": 0.567, "mean_absolute_difference_as_percent_of_the_mean_size": 9.6, "mean_absolute_difference_in_changes_between_members_as_percent_of_their_mean_size": 6.4}, "r²SCAN-D4 against ωB97M-V": {"on_each_member's_sign": {"agree": 5, "disagree": 0, "too_close_to_tell": 1}, "on_each_pair's_order": {"agree": 15, "disagree": 0}, "mean_difference": 0.567, "mean_absolute_difference_as_percent_of_the_mean_size": 10.7, "mean_absolute_difference_in_changes_between_members_as_percent_of_their_mean_size": 9.2}, "LC-ωPBE-D3(BJ) against ωB97M-V": {"on_each_member's_sign": {"agree": 5, "disagree": 0, "too_close_to_tell": 1}, "on_each_pair's_order": {"agree": 15, "disagree": 0}, "mean_difference": 0.4, "mean_absolute_difference_as_percent_of_the_mean_size": 6.9, "mean_absolute_difference_in_changes_between_members_as_percent_of_their_mean_size": 5.5}}}, {"quantity": "the product's shortest bond from the centre to that ligand, in Å", "methods_and_checks": ["B3LYP-D4 in C-PCM water, with no outer waters. Each species' form was chosen by ωB97M-V, allowing for outer waters, and so needn't be its lowest without them, or in another method."], "members": [{"member": "n = 1", "note": "In [CrCl(H₂O)₅]²⁺.", "B3LYP-D4": 2.274}, {"member": "n = 2", "note": "In [CrCl₂(H₂O)₄]⁺.", "B3LYP-D4": 2.305}, {"member": "n = 3", "note": "In [CrCl₃(H₂O)₃].", "B3LYP-D4": 2.308}, {"member": "n = 4", "note": "In [CrCl₄(H₂O)₂]⁻.", "B3LYP-D4": 2.326}, {"member": "n = 5", "note": "In [CrCl₅(H₂O)]²⁻.", "B3LYP-D4": 2.341}, {"member": "n = 6", "note": "In [CrCl₆]³⁻.", "B3LYP-D4": 2.421}]}]}